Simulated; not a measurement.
{"title": "Mn dissolved in β-W", "series": ["Guests in β-W, between the sites", "Guests in β-W, on the host's site", "Mn in elemental metals, between the sites", "Mn in elemental metals, on the host's site"], "method": "Plane-wave PAW DFT in our DFT code, in a neutral periodic cell of the ideal crystal, of fixed size, at 0 K, with no zero-point energy or spin–orbit coupling. The learned potential PET-OMat-S 1.0 proposed starting structures, and gives none of the values. r²SCAN relaxed them with quicker settings: a 2×2×2 k-mesh, a smearing of 0.2 eV, coarser grids, larger cores for a host's late metals, and plane waves that fade out around 390 eV. r²SCAN's energies are single points at those structures, on a 5×5×5 mesh (interpolated from a coarser one) with that cutoff at 510 eV and a search for lower electronic and magnetic states, and are extrapolated from a smearing of 0.1 eV to none. PBEsol, RPBE and optB86b-vdW gave single points on the coarse mesh, with spin only where r²SCAN has moments and with those structures stretched to each one's own lattice, and take r²SCAN's correction for the mesh.", "definitions": "A solution energy is that of putting one guest atom in the crystal, and is positive where that costs energy. The guest comes from face-centred cubic Mn (not the measured α phase), begun antiferromagnetic, whose atoms' moments, in μB, are 3.7 in r²SCAN, 0.8 in PBEsol, 2.1 in RPBE and 1.3 in optB86b-vdW. A removed host atom joins the host. A relaxation volume is by how much the defect would swell a free crystal, from the cell's pressure. The strain energy is roughly what that swelling would take off the solution energy, and hasn't been taken off. A route's highest saddle includes the making of any vacancy, and so is its activation energy in equilibrium, along its easiest direction. Routes and sites that aren't listed aren't compared, and may be lower.", "known_errors": "These solution energies haven't been checked against measurements. Fast diffusers' activation energies in Ti and Zr were on average 24% off the measured ones. That misses our mark for the values. In metals, solutes' activation energies by vacancies were on average 6% off the measured ones, and their differences 74%. That misses our mark for the differences. In tests, a final mesh 1.6 times as dense moved 9 solution energies by 0.03 eV on average (0.9% of their size, and 0.06 eV at most). Cells of twice the size moved 15 solution energies by 0.05 eV on average (1.4% of their size, and 0.19 eV at most). VASP in our DFT code's place moved 9 solution energies by 0.01 eV on average (0.3% of their size, and 0.03 eV at most).", "host": {"name": "β-W", "structure": "A15 (the β phase)", "space_group": "Pm-3n (223)", "r²SCAN lattice constants, Å": [5.054, 5.054, 5.054], "r²SCAN bulk modulus, GPa": 314, "supercell": "128 sites, at least 14.29 Å from their images"}, "sites": {"on the W site": {"solution energy, eV": {"r²SCAN": 0.4, "PBEsol": 0.2, "RPBE": 0.24, "optB86b-vdW": 0.22}, "agreement": "r²SCAN, PBEsol, RPBE and optB86b-vdW put it from 0.20 to 0.40 eV, a spread of 50% of r²SCAN's value.", "in r²SCAN": {"guest's nearest atoms' distances, Å": {"W": [2.8, 2.8, 2.8, 2.8, 2.8, 2.8, 2.8, 2.8, 2.8, 2.8, 2.8, 2.8]}, "guest's Bader charge, e": 0.1, "guest's Bader volume, Å³": 11.9, "guest's moment, μB": 2.62, "relaxation volume, Å³": -4.0, "guest's moment in the other methods, μB": {"PBEsol": 0.34, "RPBE": 1.57, "optB86b-vdW": 0.95}, "those distances in the perfect crystal, Å": {"W": [2.83, 2.83, 2.83, 2.83, 2.83, 2.83, 2.83, 2.83, 2.83, 2.83, 2.83, 2.83]}, "guest's distance from the site, Å": 0.0, "largest move of a host atom, Å": 0.03, "strain energy of the fixed cell, eV": 0.01, "atoms around the guest (x y z from it, Å)": "W -1.26 0.00 -2.50; W -1.26 0.00 2.50; W 1.26 0.00 2.50; W 1.26 0.00 -2.50; W -2.50 -1.26 0.00; W 2.50 -1.26 0.00; W 0.00 -2.50 -1.26; W 0.00 -2.50 1.26; W 0.00 2.50 -1.26; W 0.00 2.50 1.26; W -2.50 1.26 0.00; W 2.50 1.26 0.00", "each Wyckoff site's energy over the lowest, with the quicker settings, eV": [["2a", 0.0], ["6c", 0.42]]}}, "added, as an interstitial": {"solution energy, eV": {"r²SCAN": 5.34, "PBEsol": 4.8, "RPBE": 4.73, "optB86b-vdW": 4.65}, "agreement": "r²SCAN, PBEsol, RPBE and optB86b-vdW put it from 4.65 to 5.34 eV, a spread of 13% of r²SCAN's value.", "in r²SCAN": {"form": "The guest lies off the sites, 1.78 Å from the nearest.", "guest's nearest atoms' distances, Å": {"W": [2.22, 2.22, 2.22, 2.28, 2.28]}, "guest's Bader charge, e": -0.49, "guest's Bader volume, Å³": 11.0, "guest's moment, μB": 0.0, "relaxation volume, Å³": 15.5, "atoms around the guest (x y z from it, Å)": "W 1.56 -0.01 1.57; W -0.01 1.56 -1.57; W -1.57 -1.57 0.00; W 1.31 -1.32 -1.31; W -1.32 1.31 1.32; W 1.26 2.51 1.28; W 2.51 1.26 -1.28; W -2.53 1.28 -1.26; W -1.27 -1.29 -2.52; W -1.29 -1.27 2.52; W 1.28 -2.53 1.26", "strain energy of the fixed cell, eV": 0.11}}}, "compared": {"lowest of these sites": {"r²SCAN": "W site", "PBEsol": "W site", "RPBE": "W site", "optB86b-vdW": "W site"}, "each route's highest saddle over the guest on its lowest site, eV": {"as an interstitial": {"r²SCAN": 5.89, "PBEsol": 5.42, "RPBE": 5.35, "optB86b-vdW": 5.26}, "by vacancies": {"r²SCAN": 6.69, "PBEsol": 6.51, "RPBE": 6.18, "optB86b-vdW": 6.29}}, "lowest of these routes": {"r²SCAN": "as an interstitial", "PBEsol": "as an interstitial", "RPBE": "as an interstitial", "optB86b-vdW": "as an interstitial"}}, "run_times": ["r²SCAN relaxation of the perfect supercell, in our DFT code (128 atoms): 149 s on 16 vCPUs (AMD EPYC).", "r²SCAN single points at the full cutoff, on the fine mesh with a search for lower electronic states, and on the coarse mesh, in our DFT code (128 atoms): 748 s on 32 vCPUs (Intel Xeon).", "single points in PBEsol, RPBE, optB86b-vdW, in our DFT code (128 atoms): 363 s on 8 vCPUs (AMD EPYC).", "relaxations of a reference crystal or molecule in each functional, in our DFT code, 6 runs (1 to 8 atoms): 8 to 35 s each on 8 vCPUs (AMD EPYC).", "a search for single sites' forms with the learned potential PET-OMat-S 1.0, which only proposes structures (128 atoms): 88 s on 4 vCPUs (AMD EPYC).", "r²SCAN relaxations of one site, in our DFT code (128 atoms): 1,594 s on 8 vCPUs (Intel Xeon Platinum 8488C).", "r²SCAN single points at the full cutoff, on the fine mesh with a search for lower electronic states, and on the coarse mesh, in our DFT code, 3 runs (128 to 129 atoms): 38 to 54 s each on one H100.", "single points in PBEsol, RPBE, optB86b-vdW, in our DFT code, 2 runs (128 to 129 atoms): 20 to 58 s each on one H100.", "a search for forms and paths with the learned potential PET-OMat-S 1.0, which only proposes structures (129 atoms): 1,199 s on 8 vCPUs (AMD EPYC).", "a stretch of the search for the lowest path, which is many r²SCAN relaxations and elastic bands, in our DFT code (129 atoms): 212 s on one H100."]}